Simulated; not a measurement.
{"formula": "ScNi", "space_group": "Pm-3m", "property": "relaxed structure and ground state", "method": {"name": "AM05", "program": "VASP 6.6.1", "in_general": "The crystal is relaxed with density functional theory in VASP, a plane-wave PAW code, using AM05, a GGA functional, with spin. DFT starts from a learned potential's guess (PET-MAD or PET-OMat) where that lies near the starting structure, and from the starting structure too where the guess goes far. A few collinear magnetic orders are tried wherever a moment survives, and the relaxation keeps the starting symmetry unless such an order lowers it. All this is at 0 K, for perfectly ordered crystals, without zero-point energy, spin–orbit coupling, a Hubbard U or long-range dispersion forces. VASP gives the energies, forces and stresses, and our own optimiser moves the atoms and the cell, with the stress corrected for the finite cutoff."}, "structure": {"cell": {"a": 3.124}, "sites": [["Sc", "1a", 0, 0, 0], ["Ni", "1b", 0.5, 0.5, 0.5]], "relaxed_in": "AM05", "starting_structure": "a measured one from the Crystallography Open Database", "before_relaxation": {"space_group": "Pm-3m", "cell": {"a": 3.171}, "sites": [["Sc", "1a", 0, 0, 0], ["Ni", "1b", 0.5, 0.5, 0.5]]}}, "values": {"volume_Å3_per_atom": 15.25, "density_g_per_cm3": 5.64, "formation_energy_eV_per_atom": -0.479, "band_gap_eV": 0.0, "magnetic_order": "none"}, "measured": ["Measured at an unlisted temperature: a = 3.171 Å (Transactions of the Metallurgical Society of AIME 224, 1082, 1962; COD 1523178). The relaxed volume is 4.4% smaller."], "notes_on_the_results": {"notes": ["Relaxed ScNi: space group Pm-3m, 2 atoms in the primitive cell, 15.25 Å³ per atom, 5.64 g/cm³", "Neighbours: Sc has 8 Ni at 2.71 Å and 6 Sc at 3.12 Å. Ni has 8 Sc at 2.71 Å and 6 Ni at 3.12 Å.", "Formation energy: −0.479 eV per atom, from hcp Sc (space group P6_3/mmc) and ferromagnetic fcc Ni (space group Fm-3m).", "Magnetism: no moments. No lower state came from starting with parallel or opposed spins.", "Band gap (AM05): none, so it is a metal. The density of states at the Fermi level, averaged over about 0.1 eV, is 0.66 per eV per atom."]}, "run_times": {"this_calculation": ["VASP, AM05 single point, 9 runs (light settings): from 8 s (2 atoms, 1,372 k-points) to 51 s (4 atoms, 686 k-points, spin-polarised) on 16 vCPUs, summing to 4.2 min.", "The learned potential PET-OMat, finite-difference Hessian to precondition DFT's relaxation, 2 runs (2 atoms): 8 s each on 4 vCPUs (AMD EPYC).", "VASP, AM05 relaxation, 2 runs (2 atoms): 25 s (1,458 k-points, 2 steps) and 46 s (3,456 k-points, 3 steps) on 16 vCPUs.", "VASP, AM05 single point with band energies (2 atoms, 1,458 k-points, bands at 140 k-points): 26 s on 16 vCPUs (AMD EPYC).", "Together these used 95 vCPU-minutes."]}}